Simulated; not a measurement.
{"formula": "K2BiAlTe4", "space_group": "I-42m", "property": "orbital make-up of the electronic states", "method": {"name": "r²SCAN+rVV10, with Löwdin's projections of the states", "program": "our DFT code", "known_error": "In our tests on 61 crystals, our DFT code and VASP agreed within 0.05 eV on a centre and 1 point on a share nine times in ten, but another choice of orbitals often changes a share by 10 to 60% of itself, and typically moves a centre by 0.1 eV, or by 0.3 for an early metal's d and 0.7 for a metal's p."}, "notes": ["Our DFT code projects the states on free atoms' orbitals, made orthogonal by Löwdin's method, and our own script averages over energy, so counts and shares are approximate.", "A shell's centre is the mean energy of the middle 80% of its filled states, over all its element's atoms, and its marks are the means around their 10% and 90% points. Its count includes its share of the bonds, so a formally empty shell has one too.", "Energies are from the valence-band top, and states are counted down to −17 eV. A shell may have gaps between its marks, so its centre is a mean and needn't be a level. Weight in a distant band can pull a mark far out, and the centre too.", "The shares of the highest filled and the lowest empty state are means over any states that are degenerate with them. Those within 0.3 eV can differ, since a flatter band nearby can outweigh that state.", "The rest of the states lies in shells that aren't named, such as most elements' outer s, or in no orbital, as between the atoms. Most metals' empty p shells aren't projected on, so their neighbours' counts and shares take in part of that weight.", "These states are calculated without spin–orbit coupling, which would split Bi 6p and Te 5p.", "The remaining notes are on the crystal's structure and ground state.", "Without spin–orbit coupling, the gap in r²SCAN+rVV10 of a compound of Pb, Bi or Po can be far wider than the real one, as it is in PbTe and Bi₂Te₃.", "With spin–orbit coupling a gap in r²SCAN+rVV10 is usually too narrow, so it needn't be nearer the real one than the gap without."], "structure": {"cell": {"a": 8.567, "c": 7.511}, "sites": [["K", "4c", 0, 0.5, 0], ["Bi", "2a", 0, 0, 0], ["Al", "2b", 0, 0, 0.5], ["Te", "8i", 0.1752, 0.1752, 0.2873]], "relaxed_in": "r²SCAN+rVV10", "starting_structure": "a calculated one from the Alexandria database"}, "values": {"filled_shells": {"K 3p": {"electrons_per_atom": 6.0, "centre_eV": -14.36, "lower_mark_eV": -14.5, "upper_mark_eV": -14.3}, "Bi 6s": {"electrons_per_atom": 2.0, "centre_eV": -10.97, "lower_mark_eV": -12.6, "upper_mark_eV": -4.5}, "Bi 6p": {"electrons_per_atom": 2.6, "centre_eV": null, "lower_mark_eV": null, "upper_mark_eV": -2.0}, "Al 3p": {"electrons_per_atom": 1.8, "centre_eV": null, "lower_mark_eV": null, "upper_mark_eV": -1.8}, "Te 5s": {"electrons_per_atom": 1.8, "centre_eV": -10.68, "lower_mark_eV": -11.9, "upper_mark_eV": -7.6}, "Te 5p": {"electrons_per_atom": 4.6, "centre_eV": -2.15, "lower_mark_eV": -4.3, "upper_mark_eV": -0.8}}, "shares_within_0.3_eV_of_the_valence_band_top_percent": {"Te 5p": 87, "Bi 6s": 7, "Te 5s": 1, "Bi 6p": 1, "Al 3p": 1, "the rest": 3}, "shares_within_0.3_eV_of_the_conduction_band_bottom_percent": {"Bi 6p": 49, "Te 5p": 30, "Al 3p": 5, "Te 5s": 5, "the rest": 12}, "shares_of_the_highest_filled_state_percent": {"Te 5p": 89, "Bi 6s": 7, "Te 5s": 1, "the rest": 3}, "shares_of_the_lowest_empty_state_percent": {"Bi 6p": 50, "Te 5p": 27, "Te 5s": 5, "Al 3p": 5, "the rest": 13}}, "ground_state": {"method": "r²SCAN+rVV10", "program": "our DFT code", "energy_above_hull_meV_per_atom": 60, "magnetic_order": "none"}, "notes_on_the_results": {"notes": ["Part of Bi 6p lies far down, among the s bands, which pull its lower mark down to −8.4 eV, and can pull its centre too, which comes out at −3.52 eV, so neither is given as a value.", "Part of Al 3p lies far down, among the s bands, which pull its lower mark down to −11.2 eV, and can pull its centre too, which comes out at −5.06 eV, so neither is given as a value.", "The highest energy at which K 3p holds most of the states is −14.25 eV, and the next band begins 1.45 eV above that."]}, "run_times": {"this_property": ["Our DFT code, r²SCAN+rVV10 single point with density of states (8 atoms, 5×5×5 k-mesh, 10×10×10 k-mesh for the density of states): 40 s on 16 vCPUs (Intel Xeon)."]}}